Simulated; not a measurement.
{"formula": "CuGeSiP3", "space_group": "Cm", "property": "dielectric response", "method": {"name": "r²SCAN perturbation theory, at 0 K", "program": "dft", "known_error": "In our tests against measurements, in r²SCAN, electronic permittivities were typically 5% off (81 crystals)."}, "notes": ["HSE06, or a U, can also open a gap in a crystal that is really a metal, and an insulator's response then doesn't apply to it."], "caution": "Some of these results are doubtful; see the notes after them.", "structure": {"cell": {"a": 12.36, "b": 3.73, "c": 5.319, "beta": 115.37}, "sites": [["Cu", "2a", 0, 0, 0], ["Ge", "2a", 0.3354, 0, 0.3246], ["Si", "2a", 0.6616, 0, 0.6485], ["P", "2a", 0.1611, 0, 0.9029], ["P", "2a", 0.5031, 0, 0.2412], ["P", "2a", 0.8335, 0, 0.5943]], "relaxed_in": "r²SCAN", "starting_structure": "a calculated one from the Open Quantum Materials Database"}, "values": {"static_permittivity": null, "electronic_permittivity": null, "ionic_permittivity": null, "refractive_index": null, "principal_refractive_indices": null, "birefringence": null, "reflectance_below_the_gap": null, "electronic_polarisability_Å3_per_formula_unit": null, "static_permittivity_tensor": null, "electronic_permittivity_tensor": null, "born_charges_e": null, "infrared_active_frequencies_cm-1": null, "permittivity_that_each_adds": null, "other_optical_frequencies_cm-1": null, "highest_polar_longitudinal_frequency_cm-1": null}, "ground_state": {"method": "r²SCAN", "program": "dft", "energy_above_hull_meV_per_atom": 7, "magnetic_order": "none"}, "notes_on_the_results": {"notes": ["No permittivity is given. In r²SCAN the crystal has no gap, so it screens a steady field completely.", "The crystal has no gap in r²SCAN, and a separate run found one of 0.38 eV in HSE06.", "The remaining notes are on the crystal's structure and ground state.", "The ground state's bands, in r²SCAN, touch or overlap only slightly, and that functional can close a real gap."]}}